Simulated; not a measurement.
{"formula": "Ti2AlN", "space_group": "P6_3/mmc", "property": "relaxed structure and ground state", "method": {"name": "PBE+D3", "program": "dft", "in_general": "The crystal is relaxed with density functional theory in a plane-wave PAW code, using PBE+D3, with spin. That is PBE, a GGA functional, with the D3(BJ) correction for dispersion forces. DFT starts from a learned potential's guess (PET-MAD or PET-OMat) where that lies near the starting structure, and from the starting structure too where the guess goes far. A few collinear magnetic orders are tried wherever a moment survives, and the relaxation keeps the starting symmetry unless such an order lowers it. All this is at 0 K, for perfectly ordered crystals, without zero-point energy, spin–orbit coupling or a Hubbard U."}, "structure": {"cell": {"a": 2.957, "c": 13.474}, "sites": [["Ti", "4f", "1/3", "2/3", 0.5863], ["Al", "2c", "1/3", "2/3", 0.25], ["N", "2a", 0, 0, 0]], "relaxed_in": "PBE+D3", "starting_structure": "a calculated one from the Materials Project", "before_relaxation": {"space_group": "P6_3/mmc", "cell": {"a": 2.98, "c": 13.624}, "sites": [["Ti", "4f", "1/3", "2/3", 0.5858], ["Al", "2c", "1/3", "2/3", 0.25], ["N", "2a", 0, 0, 0]]}}, "values": {"volume_Å3_per_atom": 12.75, "density_g_per_cm3": 4.45, "formation_energy_eV_per_atom": -1.232, "band_gap_eV": 0.0, "magnetic_order": "none"}, "notes_on_the_results": {"notes": ["Relaxed Ti₂AlN: space group P6_3/mmc, 8 atoms in the primitive cell, 12.75 Å³ per atom, 4.45 g/cm³", "Neighbours: Ti has 3 N at 2.07 Å, 3 Al at 2.79 Å and 9 Ti (3 at 2.89 and 6 at 2.96 Å). Al has 6 Ti at 2.79 Å and 6 Al at 2.96 Å [anticuboctahedron]. N has 6 Ti at 2.07 Å [NTi₆ octahedron].", "Formation energy: −1.232 eV per atom, from ω-Ti (space group P6/mmm; PBE+D3 puts this form 15 meV per atom lower than hcp Ti), fcc Al (space group Fm-3m) and N₂ molecules.", "Magnetism: no moments. No lower state came from starting with parallel spins.", "Band gap (PBE+D3): none, so it is a metal. The density of states at the Fermi level, averaged over about 0.1 eV, is 0.47 per eV per atom."]}, "run_times": {"this_calculation": ["PBE+D3 single point, 5 runs (8 atoms): from 6 s (432 k-points, light settings) to 13 s (128 k-points, spin-polarised) on 4 vCPUs (Intel Xeon), summing to 48 s.", "PBE+D3 relaxation (8 atoms, 441 k-points, 6 steps): 14 s on 4 vCPUs (Intel Xeon).", "PBE+D3 single point with band energies (8 atoms, 507 k-points, bands at 174 k-points): 21 s on 4 vCPUs (Intel Xeon).", "s-dftd3, D3 dispersion energies at several volumes (8 atoms): 1 s on 4 vCPUs (AMD EPYC).", "Together these used 5.6 vCPU-minutes."]}}